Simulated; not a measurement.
{"formula": "La2ScVS6", "space_group": "P2_1/c", "property": "magnetic ordering temperature, exchange couplings and magnons", "method": {"name": "r²SCAN fit to collinear orders' energies, with a classical Monte Carlo", "program": "The DFT code and UppASD 6.0.2", "known_error": "On insulators in our tests, it came within a quarter of the measured ordering temperature for 8 of 17, and was mostly too high."}, "notes": ["The couplings are from the energies of collinear orders, with the relaxed crystal held. 13 runs were made, in cells of up to 40 atoms. The k-meshes have 24 to 54 points.", "The Curie–Weiss temperature is much rougher than an ordering temperature, and can have the wrong sign where couplings compete.", "With the same couplings, quantum spins S would have mean-field and Curie–Weiss temperatures (S + 1)/S times as large as these classical ones.", "The remaining notes are on the crystal's structure and ground state.", "r²SCAN can choose the wrong magnetic order, or give one to a crystal that really has none."], "caution": "Some of these results are doubtful; see the notes after them.", "values": {"curie_temperature_K": null}, "structure": {"cell": {"a": 6.491, "b": 7.108, "c": 11.44, "beta": 124.08}, "sites": [["La", "4e", 0.2832, 0.092, 0.7505], ["Sc", "2a", 0, 0, 0], ["V", "2d", 0.5, 0, 0.5], ["S", "4e", 0.1508, 0.0235, 0.2568], ["S", "4e", 0.242, 0.6866, 0.0525], ["S", "4e", 0.3746, 0.1957, 0.0526]], "relaxed_in": "r²SCAN", "starting_structure": "a calculated one from the Alexandria database"}, "ground_state": {"method": "r²SCAN", "program": "dft", "energy_above_hull_meV_per_atom": 14, "magnetic_order": "ferromagnetic"}, "notes_on_the_results": {"notes": ["The fit is too poor for any of the figures below to be given as a value. Such a misfit comes from couplings of more than two spins, from orbitals that are filled differently in different orders, or from longer couplings than could be fitted.", "They are fitted to E = −Σ J e·e over pairs of unit vectors, so a positive J favours parallel spins. There are 4 couplings, out to 7.1 Å, which take in those of longer bonds. Of the couplings, 2 are too small to tell from none, and taken as none. The fit misses the energies by 0.71 meV per spin, where those energies span 6.6 meV per spin. The spins are V 2.0 μB, by the orders' net moments.", "The chief couplings in meV, each with the first atom's number of such neighbours: V–V +0.56 (4 at 6.73 Å), +0.84 (4 at 6.77 Å).", "All of one atom's couplings add up to: V +5.59 meV.", "In the model this order is stable against every small turn, so no spiral, canting or other order lies lower.", "In a classical Monte Carlo (UppASD) it orders at 16 K, against 22 K in mean field. The Curie–Weiss temperature is +22 K.", "Magnons, by UppASD's linear spin-wave theory without anisotropy: their band is 11 meV wide, and the stiffness D of ħω = Dq² is 40 meV Å², the geometric mean of three principal values that run from 27 to 65. That is an exchange stiffness A of 0.15 pJ/m.", "The remaining notes are on the crystal's structure and ground state.", "The gap depends on the magnetic order: on the k-points of the final runs in r²SCAN, an order with opposed spins at +1.4 meV per V has a gap about 0.3 eV wider than the given order's.", "Calculated moments can open a gap as narrow as this crystal's in one that is really a metal, as r²SCAN's do in TaSe₂, though a real gap may also be wider."]}, "run_times": {"this_property": ["r²SCAN single point, 13 runs (spin-polarised): from 24 s (20 atoms, 54 k-points) to 95 s (40 atoms, 24 k-points) on 16 vCPUs (AMD EPYC), summing to 12 min.", "UppASD, classical Heisenberg Monte Carlo temperature scan with the model's ground state and spin waves (2 spins and 8 couplings per cell, supercells of some thousands of spins): 22 s on 16 vCPUs (AMD EPYC).", "Together these used 3.2 vCPU-hours."]}}